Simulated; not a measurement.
{"formula": "Ba2PbO4", "space_group": "I4/mmm", "property": "Seebeck coefficient against doping and temperature", "of": {"carriers": "electrons"}, "method": {"name": "Boltzmann equation at a constant relaxation time, on r²SCAN's bands with spin–orbit coupling", "program": "The DFT code and BoltzTraP2 26.3.1", "known_error": "In our only tests with gaps over 1 eV in r²SCAN, on three oxides and TiCoSb, whose gaps reach 2.2 eV, it fell short of all 14 measured coefficients, typically by a third."}, "notes": ["BoltzTraP2 interpolated the bands from 165 k-points that symmetry leaves distinct, and misses further points near the edges by about 1 meV.", "Each mass is that of one parabolic band with as many electrons and the same conductivity or Seebeck coefficient.", "The values without an axis are for grains of all orientations side by side.", "While one sign of carrier conducts, the coefficient depends on how the relaxation time changes with energy, and not on its length. The second set of values has scattering in proportion to the density of states, which in doped crystals missed measurements by more, nearly always falling short, and sometimes had the wrong sign.", "Doping only moves the Fermi level in the static crystal's bands, which is crude at 10²¹ per cm³. Phonon drag and polarons are left out, and whether the crystal can be so doped or so heated isn't calculated.", "The remaining notes are on the crystal's structure and ground state.", "The gap in r²SCAN is typically 20 to 30% too narrow, by our tests."], "caution": "Some of these results are doubtful; see the notes after them.", "values": {"net_doping_per_cm3": [1e+18, 1e+19, 1e+20, 1e+21], "seebeck_coefficient_microvolt_per_K": {"300 K": [-396, -206, -66, null], "600 K": [-489, -294, -124, null], "900 K": [-549, -352, -173, -68]}, "seebeck_coefficient_with_scattering_by_density_of_states_microvolt_per_K": {"300 K": [-344, -160, -36, null], "600 K": [-433, -239, -73, null], "900 K": [-484, -288, -108, -44]}, "seebeck_coefficient_by_axis_microvolt_per_K": {"a": {"300 K": [-399, -210, -71, null], "600 K": [-496, -302, -134, null], "900 K": [-562, -366, -188, -77]}, "c": {"300 K": [-390, -200, -57, null], "600 K": [-474, -278, -101, null], "900 K": [-518, -321, -132, 25]}}, "conductivity_over_relaxation_time_1e18_per_ohm_m_s": {"300 K": [0.058, 0.57, 5.2, null], "600 K": [0.054, 0.54, 4.9, null], "900 K": [0.05, 0.49, 4.6, 32]}, "conductivity_over_relaxation_time_by_axis_1e18_per_ohm_m_s": {"a": {"300 K": [0.055, 0.55, 5.3, null], "600 K": [0.054, 0.53, 5.2, null], "900 K": [0.052, 0.52, 5.0, 44]}, "c": {"300 K": [0.063, 0.62, 5.0, null], "600 K": [0.055, 0.54, 4.5, null], "900 K": [0.046, 0.45, 3.8, 8.3]}}, "fermi_level_above_the_conduction_band_bottom_eV": {"300 K": [-0.05, 0.02, 0.15, null], "600 K": [-0.17, -0.04, 0.14, null], "900 K": [-0.3, -0.12, 0.1, 0.5]}, "conductivity_mass_in_electron_masses": {"300 K": [0.49, 0.49, 0.54, null], "600 K": [0.52, 0.53, 0.57, null], "900 K": [0.57, 0.57, 0.61, 0.87]}, "seebeck_mass_in_electron_masses": {"300 K": [0.47, 0.47, 0.49, null], "600 K": [0.48, 0.48, 0.51, null], "900 K": [0.51, 0.51, 0.54, 0.78]}, "highest_power_factor_over_relaxation_time_1e10_W_per_m_K2_s": {"300 K": 2.8, "600 K": 7.9, "900 K": 16}, "doping_at_that_power_factor_per_cm3": {"300 K": 3e+19, "600 K": 7e+20, "900 K": 6e+20}, "seebeck_coefficient_at_that_power_factor_microvolt_per_K": {"300 K": -135, "600 K": -56, "900 K": -84}, "with_a_coefficient_of_at_least_100_microvolt_per_K": {"highest_power_factor_over_relaxation_time_1e10_W_per_m_K2_s": {"600 K": 7.6, "900 K": 16}, "doping_at_that_power_factor_per_cm3": {"600 K": 9e+19, "900 K": 4e+20}, "seebeck_coefficient_at_that_power_factor_microvolt_per_K": {"600 K": -133, "900 K": -101}}, "gap_of_these_bands_eV": 1.75}, "structure": {"cell": {"a": 4.328, "c": 13.273}, "sites": [["Ba", "4e", 0, 0, 0.3555], ["Pb", "2a", 0, 0, 0], ["O", "4c", 0, 0.5, 0], ["O", "4e", 0, 0, 0.1625]], "relaxed_in": "r²SCAN", "starting_structure": "a measured one from the Crystallography Open Database"}, "ground_state": {"method": "r²SCAN", "program": "dft", "energy_above_hull_meV_per_atom": 0, "magnetic_order": "none"}, "notes_on_the_results": {"notes": ["The bands have a gap of 1.75 eV, against a gap of 1.75 eV without spin–orbit coupling.", "Within 0.3 eV of their bottom, the conduction bands have minima at Γ (one valley).", "A null Seebeck coefficient at one doping is where the Fermi level would lie over 0.5 eV beyond the gap, which wasn't calculated.", "The highest power factor is sought among the dopings of 10¹⁷ to 10²¹ per cm³ that give the coefficient the carriers' own sign, and leave the Fermi level within 0.5 eV of the gap. At 600 and 900 K its coefficient is under 100 μV/K in size, so the carriers' own conduction of heat would leave a poor thermoelectric.", "The remaining notes are on the crystal's structure and ground state.", "Learned potentials relaxed some other structures of this formula and put them higher, and DFT didn't calculate them, so one may still be lower."]}, "run_times": {"this_property": ["r²SCAN+SOC single point with band energies, 2 runs (7 atoms, 72 k-points): 11 s (bands at 38 k-points) and 15 s (bands at 133 k-points) on 16 vCPUs (Intel Xeon).", "r²SCAN+SOC single point with band energies (7 atoms, 72 k-points, bands at 34 k-points): 21 s on 4 vCPUs (Intel Xeon).", "BoltzTraP2, band interpolation and Boltzmann transport (7 atoms, 8 bands, 165 irreducible k-points): 6 s on 4 vCPUs (AMD EPYC).", "BoltzTraP2, band interpolation and search for valleys (7 atoms, 8 bands, 165 irreducible k-points): 4 s on 4 vCPUs (AMD EPYC).", "Together these used 9.0 vCPU-minutes."]}}